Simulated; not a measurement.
{"formula": "K2LiCrCl6", "space_group": "P-3m1", "property": "magnetocrystalline anisotropy and orbital moments", "method": {"name": "r²SCAN with spin–orbit coupling, in the projected form, by second variation", "program": "dft", "known_error": "On insulators with first-row d³ or high-spin d⁵ ions in our tests, it missed the measured anisotropy by up to 0.35 meV per magnetic atom. On eight of those in the DFT code, second variation missed by up to 0.13 meV, which was half of that crystal's measured value, and gave the wrong sign for one with a tiny anisotropy. r²SCAN has no unique form for spins that can tilt. On 60 random magnets with small cells, in the DFT code but with older PAW data and coarser k-meshes, the spin–orbit part in its multicollinear form, which we trust less, differed from the projected form's by a median of 21%, and had the other sign for 6. In the projected form, second variation came within 10% of self-consistent runs for 56 of the 58 of those that had both."}, "notes": ["These values belong to the calculated collinear order, which may well not be the real one, and another order would have others.", "Spin–orbit coupling is added to the collinear state by second variation. In r²SCAN the spin moments within atomic spheres are Cr ±2.68 μB. This calculation leaves out the U, so its moments and gap differ from the ground state's. Without spin–orbit coupling, and on a rough k-mesh, the gap is about 2.9 eV.", "The anisotropy is for 0 K, and includes the dipolar energy. We haven't tested the orbital moments against measurements.", "The remaining notes are on the crystal's structure and ground state.", "In our tests on five chlorides and bromides, the gap in r²SCAN with a U was up to 1.5 eV too narrow.", "r²SCAN+U+rVV10 can choose the wrong magnetic order, or give one to a crystal that really has none."], "values": {"anisotropy_constant_MJ_per_m3": 0.0033, "anisotropy_energy_meV_per_magnetic_atom": 0.0049, "easy_axis": "[110]", "hard_axis": "c", "direction_is_clear_of_the_known_error": false, "orbital_moments_μB": {"spins along [110]": {"Cr": -0.015}, "spins along [1 −1 0]": {"Cr": -0.015}}}, "structure": {"cell": {"a": 6.783, "c": 5.923}, "sites": [["K", "2d", "1/3", "2/3", 0.28], ["Li", "1a", 0, 0, 0], ["Cr", "1b", 0, 0, 0.5], ["Cl", "6i", 0.1623, 0.8377, 0.733]], "relaxed_in": "r²SCAN+U+rVV10 (U = 1 eV on Cr)", "starting_structure": "a calculated one, made by putting other elements into a structure from the Materials Project or the Crystallography Open Database and relaxing it with the learned potential PET-OMat"}, "ground_state": {"method": "r²SCAN+U+rVV10", "program": "dft", "energy_above_hull_meV_per_atom": 0, "magnetic_order": "antiferromagnetic"}, "notes_on_the_results": {"notes": ["In the calculated order, spins are opposed in all of the Cr–Cr pairs at 5.92 Å and in 2/3 at 6.78 Å. The real crystal's pattern can be another.", "The easiest direction comes out as [110]. Spins along [1 −1 0] cost 0.0049 meV per magnetic atom more, and along c, the hardest, 0.0171. The barrier between the first two is K = 0.0033 MJ/m³. K is less than semilocal functionals usually miss by in an insulator, so which direction is easier isn't settled. The order has less symmetry than the crystal, and this is for the domain whose spins are reversed by the shortest step along a and kept by that along [110].", "In meV per magnetic atom, the energy along [1 −1 0] less that along [110] is made of −0.0001 from spin–orbit coupling in second variation and +0.0050 from the dipolar fields between the atoms (without a sample's shape). Half the change in each element's spin–orbit energy is K +0.0000, Li +0.0000, Cr −0.0003, Cl +0.0002. That splits what two elements cause together equally between them, and would add up to the first part if second order were exact.", "Orbital moments are means over a site's atoms, projected on orthogonalised (Löwdin) atomic orbitals, in second variation, and positive where parallel to the atom's spin.", "The dipolar part is summed over the spin density of the run without spin–orbit coupling. It leaves out each atom's field on itself, taking an atom to be all the points that lie nearest to it.", "In its projected form, r²SCAN sees the spin density only along the direction that is being tested, so a tilt of the spins away from that direction has no exchange field.", "The finest k-mesh has 192 points, with a smearing of 0.05 eV. The directions are compared by their free energies at that smearing. The PAW data and the cutoff, of 528 eV, are the defaults of the DFT code."]}, "run_times": {"this_property": ["r²SCAN single point (20 atoms, 24 k-points, spin-polarised): 14 s on 4 vCPUs (Intel Xeon).", "NumPy and SciPy, dipolar sum over the spin density: 12 s on 4 vCPUs (Intel Xeon).", "r²SCAN single point with force-theorem magnetic anisotropy, continued from the converged state, 2 runs (20 atoms, 24 k-points, spin-polarised): 48 s and 2.1 min (192-point k-mesh for the non-self-consistent bands) on 4 vCPUs (Intel Xeon).", "Together these used 14 vCPU-minutes."]}}